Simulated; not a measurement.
{"formula": "Pb0.889Mg0.111Se", "space_group": "Fm-3m", "property": "random alloy", "of": {"alloy": "Pb1-xMgxSe", "x": 0.111}, "method": {"name": "r²SCAN+rVV10 on a special quasirandom cell of 90 atoms, at 0 K and without the entropy of mixing; the gap is HSE06's without spin–orbit coupling, self-consistent on one k-point, plus what a dense mesh adds in the end members, and with degenerate band edges averaged", "program": "The DFT code, and icet 4.0 for the arrangement", "known_error": "In our tests on 56 compounds of Tl, Pb or Bi, HSE06 without spin–orbit coupling missed the measured gap by 0.5 eV on average, and was usually too wide; in 15 alloys, mostly of tetrahedral semiconductors, its bowing was 0.2 eV off on average."}, "notes": ["The distances are means over each shared site's 6 nearest atoms.", "The formation energy is relative to fcc Pb, hcp Mg and trigonal Se."], "values": {"band_gap_eV": 1.08, "band_gap_with_spin_orbit_eV": null, "gap_type": "direct", "valence_top_at": "L", "conduction_bottom_at": "L", "bowing_at_this_x_eV": 1.55, "end_members_gaps_in_this_structure_eV": {"PbSe": 0.72, "MgSe": 2.67}, "mixing_energy_meV_per_atom": 19.9, "interaction_parameter_eV_per_shared_site": 0.404, "formation_energy_eV_per_atom": -0.739, "density_g_per_cm3": 7.86, "volume_Å3_per_atom": 28.07, "volume_above_vegards_law_percent": 0.7, "mean_nearest_neighbour_distances_Å": {"Pb–Se": 3.07, "Mg–Se": 2.85}}, "structure": {"cell": {"a": 6.078}, "sites": [[{"Pb": 0.889, "Mg": 0.111}, "4a", 0, 0, 0], ["Se", "4b", 0.5, 0.5, 0.5]], "relaxed_in": "r²SCAN+rVV10", "starting_structure": "one between the relaxed PbSe and MgSe, both begun in the structure of PbSe, which is a measured one from the Crystallography Open Database"}, "ground_state": {"method": "r²SCAN+rVV10", "program": "dft", "energy_above_hull_meV_per_atom": 20}, "notes_on_the_results": {"notes": ["The gap with spin–orbit coupling has no value, since the coupling may have inverted r²SCAN+rVV10's bands, whose gap is 0.91 eV without it. Taken as it stands, the coupling's change of −0.49 eV would give 0.59 eV.", "The bowing is of the gap at L, which is 0.72 eV in PbSe and 5.37 in MgSe.", "The structure is the supercell's average, in PbSe's symmetry, and the atoms lie up to 0.35 Å from its sites. A learned potential took the relaxation's first steps, and DFT finished it."]}, "run_times": {"this_property": ["r²SCAN+rVV10 single point, 4 runs (2 atoms): from 3 s (6×6×6 k-mesh, spin-polarised) to 8 s (360 k-points) on 4 vCPUs (AMD EPYC), summing to 17 s.", "r²SCAN+rVV10 relaxation (2 atoms, 7×7×7 k-mesh, 4 steps): 10 s on 4 vCPUs (AMD EPYC 7R43).", "r²SCAN+rVV10 single point with band energies, 3 runs (2 atoms): from 3 s (7×7×7 k-mesh, bands at 73 k-points) to 5 s (45 k-points, bands at 3 k-points) on 4 vCPUs, summing to 11 s.", "r²SCAN+rVV10+SOC single point with band energies, 2 runs (2 atoms): 4 s (6×6×6 k-mesh, bands at 6 k-points) and 8 s (45 k-points, bands at 3 k-points) on 4 vCPUs (AMD EPYC).", "r²SCAN+rVV10+SOC single point with density of states (2 atoms, 13×13×13 k-mesh): 9 s on 4 vCPUs (AMD EPYC).", "The learned potential PET-MAD, first guess at the structure, which DFT may not use (2 atoms): 12 s on 4 vCPUs (AMD EPYC).", "r²SCAN+rVV10 single point, 4 runs (2 atoms): from 4 s (6×6×6 k-mesh, spin-polarised) to 9 s (360 k-points) on 4 vCPUs (Intel Xeon), summing to 27 s.", "r²SCAN+rVV10 relaxation, 3 runs (2 atoms): from 5 s (5×5×5 k-mesh, 2 steps) to 6 s (5×5×5 k-mesh, 5 steps) on 4 vCPUs (Intel Xeon), summing to 17 s.", "r²SCAN+rVV10 relaxation (90 atoms, 2×2×2 k-mesh, 10 steps): 5.1 min on 16 vCPUs (Intel Xeon).", "r²SCAN+rVV10 single point with band energies, 6 runs (2 atoms): from 4 s (6×6×6 k-mesh, bands at 18 k-points) to 6 s (45 k-points, bands at 3 k-points) on 4 vCPUs (Intel Xeon), summing to 30 s.", "r²SCAN+rVV10 single point with band energies (90 atoms, 1 k-point, bands at 4 k-points): 24 s on 16 vCPUs (AMD EPYC).", "The learned potential PET-MAD, relaxations of the shaken end members, with the choice of their supercell (90 atoms): 51 s on 4 vCPUs (AMD EPYC).", "HSE06 single point with band energies, 2 runs (2 atoms, bands at 3 k-points): 10 s (6×6×6 k-mesh) and 11 s (45 k-points) on 16 vCPUs (AMD EPYC).", "HSE06 single point with band energies, 2 runs (2 atoms, bands at 3 k-points): 3 s (6×6×6 k-mesh) and 4 s (45 k-points) on 16 vCPUs (AMD EPYC).", "icet and the learned potential PET-MAD, search for a special quasirandom structure, and its relaxation to start DFT from (90 atoms): 71 s on 4 vCPUs (AMD EPYC).", "r²SCAN+rVV10+SOC single point with band energies (2 atoms, 45 k-points, bands at 3 k-points): 8 s on 4 vCPUs (Intel Xeon).", "r²SCAN+rVV10+SOC single point with band energies (90 atoms, 1 k-point, bands at 1 k-point): 83 s on 16 vCPUs (AMD EPYC).", "HSE06 single point with unfolded bands (90 atoms, 1 k-point, bands at 1 k-point): 36 min on 32 vCPUs (Intel Xeon).", "Together these used 22 vCPU-hours.", "Of these, the runs added for a random alloy's supercell (methods run: r²SCAN+rVV10, a learned potential, HSE06, r²SCAN+rVV10+SOC) used 22 vCPU-hours.", "A calculation may also rest on runs that weren't added for it.", "Its runs, timed or not, include those on its pure end members."]}}